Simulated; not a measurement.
{"formula": "Hg2ZrS2", "space_group": "P-3m1", "property": "Bader charges", "method": {"name": "r²SCAN+rVV10, with Bader's analysis of the density", "program": "our DFT code", "known_error": "In our tests on over 100 crystals, our DFT code's and VASP's mean charges of an element differed by 0.01 e in the median, and by about 0.3 e at most, in perchlorates, where our DFT code's match a calculation with all the electrons."}, "notes": ["A Bader charge is not an oxidation state: in a salt it's usually smaller, and in an alloy it also counts how the atoms share the space.", "Our own script averages the atoms' charges, and gives any maximum of the density on a bond between two like atoms of a non-metal or metalloid to those atoms.", "The values leave out spin–orbit coupling."], "caution": "The crystal's structure or ground state is in some doubt; see the notes after the results.", "structure": {"cell": {"a": 3.618, "c": 11.072}, "sites": [["Hg", "2d", "1/3", "2/3", 0.387], ["Zr", "1a", 0, 0, 0], ["S", "2d", "1/3", "2/3", 0.8663]], "relaxed_in": "r²SCAN+rVV10", "starting_structure": "a calculated one from the Alexandria database"}, "values": {"mean_charges_e": {"Hg": 0.05, "Zr": 2.14, "S": -1.12}, "mean_basin_volumes_Å3": {"Hg": 30.6, "Zr": 12.2, "S": 26.1}}, "ground_state": {"method": "r²SCAN+rVV10", "program": "our DFT code", "energy_above_hull_meV_per_atom": 40, "magnetic_order": "none"}, "notes_on_the_results": {"notes": ["The remaining notes are on the crystal's structure and ground state.", "The crystal's relaxation began in space group C2/m with 5 atoms in the primitive cell, and ended within 0.03 Å of the higher symmetry of space group P-3m1.", "In r²SCAN+rVV10, a gap as narrow as this crystal's is often half the real one, or less."]}, "run_times": {"this_property": ["Our DFT code, r²SCAN+rVV10 single point with Bader charges (5 atoms, 300 k-points): 19 s on 4 vCPUs (Intel Xeon)."]}}